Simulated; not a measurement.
{"formula": "Rb2BaPt2(CN)8", "space_group": "P4/mmm", "property": "refractive index and optical absorption", "method": {"name": "r²SCAN by independent particles, moved to HSE06's gap, without excitons, local fields, phonons or spin–orbit coupling", "program": "dft", "known_error": "In our tests on 54 crystals with direct gaps over 1.2 eV, it missed the refractive index measured below the gap by 3% on average, while Abbe numbers were about a quarter too high, and absorption near the edge was often only half the measured."}, "notes": ["If p, d or f levels of Pt form a band edge, spin–orbit coupling mixes them, which can shrink the spread between polarisations.", "The onsets share the error of HSE06's gap. In our tests on nine compounds of Pd, Pt or Ir without moments, none an oxide, fluoride or chloride, HSE06 missed the measured gap by 0.3 eV on average, either way.", "The remaining notes are on the crystal's structure and ground state.", "The gap in r²SCAN is typically 20 to 30% too narrow, by our tests.", "With spin–orbit coupling a gap in r²SCAN is usually too narrow, so it needn't be nearer the real one than the gap without."], "caution": "Some of these results are doubtful; see the notes after them.", "structure": {"cell": {"a": 7.819, "c": 6.968}, "sites": [["Rb", "2e", 0, 0.5, 0.5], ["Ba", "1a", 0, 0, 0], ["Pt", "2h", 0.5, 0.5, 0.2443], ["C", "8r", 0.3211, 0.3211, 0.2414], ["N", "8r", 0.216, 0.216, 0.2383]], "relaxed_in": "r²SCAN", "starting_structure": "a measured one from the Crystallography Open Database"}, "values": {"refractive_index_at_long_wavelengths": 1.77, "electronic_permittivity": 3.14, "refractive_index_at_589_nm": 1.85, "refractive_index_at_589_nm_by_polarisation": {"across c": 1.84, "along c": 1.87}, "birefringence_at_long_wavelengths": 0.104, "birefringence_at_589_nm": 0.028, "abbe_number": 7.3, "onset_of_direct_absorption_at_1_per_μm_eV": 2.78, "onset_above_band_gap_eV": 0.0, "onset_of_direct_absorption_at_10_per_μm_eV": 2.96, "direct_absorption_at_589_nm_per_μm": 0, "efficiency_of_an_ideal_solar_cell_0.5_μm_thick_by_direct_absorption_percent": 7.2}, "ground_state": {"method": "r²SCAN", "program": "dft", "energy_above_hull_meV_per_atom": 39, "magnetic_order": "none"}, "notes_on_the_results": {"notes": ["Every transition is moved up by 0.77 eV, which makes the least direct gap 2.78 eV, as in HSE06. That is also its band gap.", "The transition across r²SCAN's least direct gap, at Γ, is allowed: its Kane energy 2|p|²/m is 1.97 eV, as a mean over polarisations (0.00 across c and 5.9 along c).", "Some polarisation reaches 1 per μm at 2.78 eV, and at 4.56 eV all of them do, a spread of 1.78 eV. By axis, it is first reached at 4.56 eV across c and 2.78 eV along c.", "Up to 10 eV, the mean ε₂, smoothed, has peaks of 2.3 at 3.1 eV, 1.3 at 4.9 eV, 2.8 at 7.2 eV and 6.0 at 8.5 eV.", "Sunlight (AM1.5G) offers 3.3 mA/cm² above the band gap of 2.78 eV, of which a film 500 nm thick on a mirror, with no reflection at its front, absorbs 3.2. With only the radiative loss of a perfect absorber with that gap, a film's efficiency would be 7.2%.", "Spin–orbit coupling, which is left out, narrows the least direct gap by 0.17 eV, and may move the onsets by as much. The Abbe number would be lower, with the edge so near to blue light."]}, "run_times": {"this_property": ["HSE06 single point with band energies (21 atoms, 36 k-points, bands at 2 k-points): 33 s on 16 vCPUs (AMD EPYC).", "r²SCAN single point with independent-particle optics, 2 runs (21 atoms, 36 k-points): 22 s (1 k-point for the optics, 49 empty bands) and 6.2 min (97 empty bands) on 4 vCPUs (AMD EPYC).", "Together these used 35 vCPU-minutes."]}}